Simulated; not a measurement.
{"formula": "Ti8MnCu3", "space_group": "P4/mmm", "property": "magnetocrystalline anisotropy and orbital moments", "method": {"name": "r²SCAN with spin–orbit coupling, in the projected form, by second variation, summed by tetrahedra", "program": "dft", "known_error": "On 20 ferromagnetic metals in our tests, given their measured structures and orders, it had the measured easy direction for 16 and the anisotropy constant within a factor of two for 10, but another order can reverse its sign. r²SCAN has no unique form for spins that can tilt. On 60 random magnets with small cells, in the DFT code but with smearing, older PAW data and coarser k-meshes, the spin–orbit part in its multicollinear form, which we trust less, differed from the projected form's by a median of 21%, and had the other sign for 6. In the projected form, second variation came within 10% of self-consistent runs for 56 of the 58 of those that had both."}, "notes": ["These values belong to the calculated collinear order, which may well not be the real one, and another order would have others.", "The anisotropy is for 0 K, and includes the dipolar energy. We haven't tested the orbital moments against measurements.", "An element's sites are numbered as they come in the structure.", "The remaining notes are on the crystal's structure and ground state.", "r²SCAN can give a metal moments that are too large, or that the real one lacks, and can choose the wrong order."], "caution": "The crystal's structure or ground state is in some doubt; see the notes after the results.", "structure": {"cell": {"a": 2.909, "c": 21.93}, "sites": [["Ti", "2g", 0, 0, 0.1761], ["Ti", "2g", 0, 0, 0.3341], ["Ti", "2h", 0.5, 0.5, 0.0858], ["Ti", "2h", 0.5, 0.5, 0.4209], ["Mn", "1a", 0, 0, 0], ["Cu", "1b", 0, 0, 0.5], ["Cu", "2h", 0.5, 0.5, 0.2552]], "relaxed_in": "r²SCAN", "starting_structure": "a calculated one, made by putting other elements into a structure from the Materials Project or the Crystallography Open Database and relaxing it with the learned potential PET-OMat"}, "values": {"anisotropy_constant_MJ_per_m3": -0.023, "anisotropy_energy_meV_per_magnetic_atom": -0.027, "easy_plane_at_right_angles_to": "c", "direction_is_clear_of_the_k_point_error": true, "spin_magnetisation_T": 0.19, "orbital_moments_μB": {"spins along c": {"Ti1": -0.005, "Ti3": -0.007, "Mn": 0.005}, "spins along a": {"Ti1": -0.004, "Ti3": -0.006, "Mn": 0.006}}}, "ground_state": {"method": "r²SCAN", "program": "dft", "energy_above_hull_meV_per_atom": 20, "magnetic_order": "ferrimagnetic", "kind_of_order_is_decided_in_this_method": false}, "notes_on_the_results": {"notes": ["Spin–orbit coupling is added to the collinear state by second variation. In r²SCAN the spin moments within atomic spheres are Ti1 0.32, Ti3 −0.53, Mn 3.51 μB. The magnetic atoms are taken to be those of Mn.", "The spins lie in the plane at right angles to c. Along c they cost 0.0265 meV per magnetic atom more, so K = −0.0229 MJ/m³, to within about 0.0017 from the k-points and how they are summed.", "In meV per magnetic atom, the energy along a less that along c is made of +0.118 from spin–orbit coupling in second variation with smearing, −0.004 from removing the smearing and −0.141 from the dipolar fields between the atoms (without a sample's shape). Half the change in each element's spin–orbit energy is Ti +0.044, Mn +0.077, Cu −0.002. That splits what two elements cause together equally between them, and would add up to the first part if second order were exact.", "Orbital moments are means over a site's atoms, projected on orthogonalised (Löwdin) atomic orbitals, in second variation, and positive where parallel to the atom's spin.", "The anisotropy field 2|K|/M would be 0.301 T, but no field, magnetic hardness or energy product is given as a value where μ₀M is under 0.2 T.", "The dipolar part is summed over the spin density of the run without spin–orbit coupling. It leaves out each atom's field on itself, taking an atom to be all the points that lie nearest to it. With touching spheres as the atoms, it would be −0.142 meV per magnetic atom, in place of −0.141.", "In its projected form, r²SCAN sees the spin density only along the direction that is being tested, so a tilt of the spins away from that direction has no exchange field.", "The finest k-mesh has 1,568 points. The directions' energies are summed on it by tetrahedra, which have no smearing but converge more slowly with the k-mesh. The density, the spin and orbital moments and the elements' shares have a Gaussian smearing of 0.1 eV. The PAW data and the cutoff, of 528 eV, are the defaults of the DFT code.", "The remaining notes are on the crystal's structure and ground state.", "The magnetic order is undecided, since the lowest states are too close to rank with confidence."]}, "run_times": {"this_property": ["r²SCAN single point (12 atoms, 196 k-points, spin-polarised): 59 s on 4 vCPUs (Intel Xeon).", "NumPy and SciPy, dipolar sum over the spin density: 12 s on 4 vCPUs (Intel Xeon).", "r²SCAN single point with force-theorem magnetic anisotropy, continued from the converged state, 2 runs (12 atoms, 196 k-points, spin-polarised): 2.5 min and 9.5 min (1,568-point k-mesh for the non-self-consistent bands) on 4 vCPUs (Intel Xeon).", "Together these used 53 vCPU-minutes."]}}